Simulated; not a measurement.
{"formula": "VSbF5", "space_group": "C2/c", "property": "phonon spectrum", "method": {"name": "harmonic phonons by finite displacements in r²SCAN+U", "program": "Our DFT code for the forces and phonopy 4.13 for the interpolation, with our own scripts for the force constants and sums", "known_error": "In our tests of r²SCAN, 11 of 136 crystals with a measured structure had an imaginary mode, and in 7 crystals whose lowest mode was at 20i to 73i cm⁻¹, VASP's lay within 9 cm⁻¹ of it."}, "notes": ["The LO–TO splitting is from Born charges and ε∞ found by perturbation theory in our DFT code with PBEsol+U, on the crystal as relaxed in PBEsol+U, with a U of 2.4 eV on V, so the longitudinal modes and the highest frequency are less sure than the rest.", "The optical frequencies at Γ are without the shift of the longitudinal modes.", "The zone's boundary is listed only where a wave doubles the cell.", "A negative frequency is an imaginary one.", "Wavevectors q are in the reciprocal axes of the conventional cell.", "The values leave out spin–orbit coupling.", "The remaining notes are on the crystal's structure and ground state.", "In our tests on five chlorides and bromides, the gap in r²SCAN with a U was up to 1.5 eV too narrow. We have tested no fluoride, whose gap may be several eV too narrow.", "r²SCAN+U can choose the wrong magnetic order, or give one to a crystal that really has none."], "caution": "Some of these results are doubtful; see the notes after them.", "values": {"has_imaginary_modes": true, "most_imaginary_frequency_cm-1": -33, "most_imaginary_at": "q = (2/3, 0, −1/3)", "highest_frequency_cm-1": 576, "optical_frequencies_at_gamma_cm-1": [22, 69, 82, 90, 94, 97, 100, 116, 135, 141, 148, 164, 165, 174, 178, 190, 209, 217, 218, 227, 234, 240, 270, 274, 283, 286, 291, 312, 342, 417, 417, 433, 440, 449, 457, 484, 522, 533, 541], "highest_longitudinal_frequency_at_gamma_cm-1": 576, "frequencies_at_zone_boundary_cm-1": {"q = (1/2, 1/2, 1/2)": [13, 57, 62, 66, 70, 82, 91, 100, 109, 109, 119, 133, 148, 150, 159, 160, 173, 173, 196, 203, 225, 227, 234, 243, 254, 257, 260, 280, 286, 295, 305, 340, 421, 426, 442, 450, 453, 458, 496, 519, 558, 562], "q = (1/2, 1/2, 0)": [23, 43, 55, 58, 65, 71, 90, 101, 108, 118, 119, 131, 138, 146, 151, 160, 169, 176, 180, 192, 209, 217, 233, 243, 251, 260, 276, 286, 296, 300, 338, 343, 416, 435, 439, 442, 460, 470, 484, 525, 532, 564], "q = (1, 0, 1/2)": [27, 27, 72, 72, 83, 83, 96, 96, 114, 114, 123, 123, 136, 136, 176, 176, 186, 186, 201, 201, 216, 216, 229, 229, 246, 246, 258, 258, 281, 281, 346, 346, 423, 423, 444, 444, 462, 462, 514, 514, 546, 546], "q = (1, 0, 0)": [39, 42, 52, 60, 60, 88, 96, 103, 103, 115, 120, 131, 131, 136, 146, 163, 180, 187, 198, 199, 209, 218, 220, 229, 236, 258, 260, 266, 281, 327, 342, 363, 418, 422, 437, 446, 459, 484, 486, 527, 530, 538], "q = (0, 0, 1/2)": [46, 46, 60, 60, 75, 75, 90, 90, 101, 101, 111, 111, 146, 146, 175, 175, 193, 193, 204, 204, 223, 223, 233, 233, 263, 263, 273, 273, 282, 282, 307, 307, 422, 422, 445, 445, 458, 458, 527, 527, 565, 565]}, "dispersion_cm-1": {"(ζ, 0, 0)": {"ζ = 0": [0, 0, 0, 22, 70, 82, 92, 94, 97, 100, 116, 135, 141, 148, 164, 166, 174, 178, 190, 209, 217, 227, 228, 234, 240, 274, 276, 283, 286, 291, 317, 342, 417, 432, 440, 449, 457, 484, 522, 533, 541, 566], "ζ = 1/2*": [-20, 34, 36, 58, 63, 69, 91, 98, 112, 112, 124, 140, 142, 151, 151, 167, 173, 173, 179, 195, 202, 228, 237, 242, 245, 253, 257, 283, 285, 318, 332, 342, 421, 429, 435, 445, 456, 485, 506, 521, 546, 556], "ζ = 1": [39, 42, 52, 60, 60, 88, 96, 103, 103, 115, 120, 131, 131, 136, 146, 163, 180, 187, 198, 199, 209, 218, 220, 229, 236, 258, 260, 266, 281, 327, 342, 363, 418, 422, 437, 446, 459, 484, 486, 527, 530, 538]}, "(0, ζ, 0)": {"ζ = 0": [0, 0, 0, 22, 69, 82, 90, 94, 98, 100, 116, 135, 143, 147, 164, 165, 174, 190, 199, 209, 217, 218, 234, 235, 242, 270, 274, 284, 291, 303, 312, 362, 417, 417, 433, 440, 457, 472, 484, 522, 541, 576], "ζ = 1/2*": [13, 40, 51, 67, 67, 84, 86, 96, 101, 109, 120, 135, 136, 143, 148, 157, 163, 177, 193, 197, 200, 235, 236, 245, 249, 258, 259, 279, 287, 318, 345, 346, 414, 423, 441, 443, 463, 469, 484, 524, 525, 564], "ζ = 1": [39, 42, 52, 60, 60, 88, 96, 103, 103, 115, 120, 131, 131, 136, 146, 163, 180, 187, 198, 199, 209, 218, 220, 229, 236, 258, 260, 266, 281, 327, 342, 363, 418, 422, 437, 446, 459, 484, 486, 527, 530, 538]}, "(0, 0, ζ)": {"ζ = 0": [0, 0, 0, 22, 77, 82, 94, 95, 97, 100, 116, 135, 141, 152, 164, 167, 174, 178, 192, 209, 217, 227, 234, 239, 240, 270, 274, 283, 286, 291, 318, 342, 417, 424, 440, 449, 457, 458, 522, 533, 541, 572], "ζ = 1/4*": [23, 33, 47, 48, 72, 80, 90, 94, 95, 109, 112, 119, 148, 150, 169, 174, 183, 184, 195, 210, 213, 227, 233, 237, 240, 270, 277, 278, 284, 298, 315, 315, 419, 423, 441, 448, 458, 459, 523, 530, 551, 571], "ζ = 1/2": [46, 46, 60, 60, 75, 75, 90, 90, 101, 101, 111, 111, 146, 146, 175, 175, 193, 193, 204, 204, 223, 223, 233, 233, 263, 263, 273, 273, 282, 282, 307, 307, 422, 422, 445, 445, 458, 458, 527, 527, 565, 565]}}, "density_of_states": {"bin_width_cm-1": 40, "percent_of_modes": [3, 10, 12, 10, 12, 9, 10, 6, 4, 0, 6, 8, 3, 5, 1], "percent_imaginary": 0.3}, "mean_frequency_cm-1": null, "zero_point_energy_meV_per_atom": null, "vibrational_entropy_J_per_K_mol_atoms": null, "isochoric_heat_capacity_J_per_K_mol_atoms": null}, "structure": {"cell": {"a": 8.434, "b": 6.785, "c": 7.943, "beta": 110.19}, "sites": [["V", "4a", 0, 0, 0], ["Sb", "4e", 0, 0.4957, 0.25], ["F", "4e", 0, 0.0688, 0.25], ["F", "8f", 0.0486, 0.3025, 0.5902], ["F", "8f", 0.2438, 0.4342, 0.9092]], "relaxed_in": "r²SCAN+U (U = 1 eV on V)", "starting_structure": "a calculated one from the Alexandria database"}, "ground_state": {"method": "r²SCAN+U", "program": "our DFT code", "energy_above_hull_meV_per_atom": 135, "magnetic_order": "antiferromagnetic"}, "notes_on_the_results": {"notes": ["The force constants are from frozen waves at 6 distinct wavevectors, on a superlattice that is at least 10 Å across. One more wave was calculated, where the interpolation was imaginary.", "There are imaginary modes at 1 of the 7 wavevectors that were calculated. The lowest calculated mode is 33i cm⁻¹ at q = (2/3, 0, −1/3). It has 60% of its kinetic energy on F and 30% on Sb. F moves furthest. So the crystal would distort at 0 K, unless zero-point motion prevents it. Heat can make such a structure stable, which harmonic phonons can't show.", "The sums over the modes don't count as values, since they need every mode to be real. With every imaginary mode, which is 0.3% of all, taken as a real one of the same size, the sums over the zone give a mean frequency of 246 cm⁻¹, a zero-point energy of 45.8 meV per atom, and at 298 K an entropy of 28.4 and a heat capacity of 21.6 J/(K·mol of atoms). The lowest gap in the spectrum runs from 363 to 412 cm⁻¹.", "The forces are those of its calculated antiferromagnetic order at 0 K.", "The dispersion's lines are in the reciprocal axes of the conventional cell, and run from Γ up to the wave that doubles the primitive cell. A point with * is interpolated, which is least sure for the lowest branches, and can make a real mode imaginary. At ζ = 0 the longitudinal modes have their shift for that direction. Here the interpolation may well make the lowest modes too soft."]}, "run_times": {"this_property": ["Our DFT code, r²SCAN+U single point, 130 runs (spin-polarised): from 14 s (14 atoms, 128 k-points) to 3.5 min (42 atoms, 50 k-points) on 16 vCPUs, summing to 2.1 h.", "Our DFT code, PBEsol+U single point (14 atoms, 48 k-points, spin-polarised): 13 s on 4 vCPUs (AMD EPYC).", "Our DFT code, PBEsol+U single point (14 atoms, 192 k-points, spin-polarised): 11 s on 16 vCPUs (AMD EPYC).", "Our DFT code, PBEsol+U relaxation (14 atoms, 48 k-points, spin-polarised, 8 steps): 11 s on 16 vCPUs (AMD EPYC).", "Our DFT code, PBEsol+U single point with band energies, 2 runs (14 atoms, 192 k-points, spin-polarised): 13 s (bands at 53 k-points) and 17 s (bands at 169 k-points) on 16 vCPUs (AMD EPYC).", "Our DFT code, PBEsol+U DFPT permittivity and Born charges with their ground state (14 atoms, 128 k-points, further k-points of its own for the field's response, spin-polarised): 42 s on 16 vCPUs (AMD EPYC).", "phonopy, phonon spectrum and thermal properties from given force constants (14 atoms): 5 s on 4 vCPUs (AMD EPYC).", "phonopy, phonon density of states from given force constants (14 atoms): 2 s on 4 vCPUs (AMD EPYC).", "phonopy, phonon dispersion from given force constants (14 atoms): 2 s on 4 vCPUs (AMD EPYC).", "Together these used 34 vCPU-hours."]}}